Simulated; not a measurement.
{"case": "S in place of As or P at the interface of In₀.₅Ga₀.₅As on InP(001)", "method": "The results below are calculated by density functional theory, and not measured. Each follows the name of its functional. The learned potential PET-MAD relaxed 72 starting structures. From its lowest and displacements of the best, r²SCAN in our DFT code (PAW, 500 eV, Gaussian smearing of 0.1 eV) relaxed 18 to 0.02 eV/Å on a shifted 3×3 k-mesh, and gave the listed sites' values on 7×7. The cell keeps the clean superlattice's size. HSE06, also in our DFT code, ran on the whole cell at r²SCAN's structures. Its value is its difference from r²SCAN on 2×2, added to r²SCAN's. Taking that on 2×2 with another shift instead moves the energies and shifts that are given by up to 0.01 eV. Band edges are the bulk crystal's in the same functional, placed in the cell by the potential at its atoms. For the lower density, only each region's lowest site, and any undistorted rival of a distorted one, were relaxed again by r²SCAN in a wider cell, with spin where they had it and values on 4×4. The meshes leave a change of under about 0.03 eV between the densities unresolved. A site has spin only where a moment is given. Nothing has spin–orbit coupling.", "check_against_measurements": "Eight partition energies, of B, P and As between Si or Ge and SiGe and of Be and Zn at junctions on GaAs and InP, were compared with values worked out from measured concentrations, after scaling to the measured alloy where that differed. r²SCAN had the preferred side right in all eight and missed them by 0.05 eV (root mean square), and HSE06 by 0.07 eV, against 0.12 eV for guessing no preference. Arsenic was tested only against Ge, and the values on Si are means over two ordered alloys, of which that with 25% Ge gave P no preference. No measurement tested the segregation energies to the interface itself, the shifts, the offsets, any interstitial, any other dopant or host, or any other sort of junction.", "numerical_checks": "In 13 cases at such junctions, r²SCAN single points in VASP came within 0.02 eV of our DFT code's for one segregation energy each and any shift, and a finer k-mesh moved those by up to 0.02 eV. A longer search found no lower site for that energy. In eight more, with Li, Na, Cu, Br, Tl, Pb, Sc and Cd, r²SCAN in VASP came within 0.03 eV.", "limits": "This is one ordered interface at 0 K, with one dopant atom in each cell. It has no steps, dislocations, vacancies, clusters or second phases, which can dominate a real sample, and nothing tests whether so much of the dopant would dissolve.", "interface": "Calculated figures here are r²SCAN's, unless another method is named. The cell is a coherent (001) superlattice of 28 Å of InP and 31 Å of In₀.₅Ga₀.₅As, in the zinc-blende structure, at r²SCAN's lattice constant of InP (a = 5.907 Å). The In₀.₅Ga₀.₅As is stretched by 0.3% in the plane. The In₀.₅Ga₀.₅As is an ordered stand-in for the random alloy, in which every As has two In and two Ga neighbours. Its cations have the CuAu order, along an axis in the interface's plane. At both interfaces the InP ends in In, which bonds to As. The atoms and the period were relaxed in r²SCAN from the ideal lattice's sites. No intermixed or stepped interface was tried, and there are no dislocations.", "definitions": "The segregation energy is that of the cell with S on the lowest site found at the interface, less that with it on the lowest found in one side's interior, both in place of As or P. It is negative where the dopant prefers the interface, which reaches from about 5.4 Å under the boundary to 3.0 Å over it. The boundary is the height at which InP, below, meets In₀.₅Ga₀.₅As. The energies in sites count from that lowest site at the interface. Every cell is neutral and has one dopant, so in an interior too the dopants form a sheet. Its carriers can pass to the other side, 1 to 2 nm away, so that reference isn't a bulk crystal's at a set Fermi level. The shift is the rise that the dopant gives to the bands of In₀.₅Ga₀.₅As against those of InP, from the electrostatic potential at each side's deep atoms, followed along its slope to the boundary. Only one of the cell's two interfaces is doped. An offset is the edge of In₀.₅Ga₀.₅As less that of InP. Sites that replace different atoms are compared at the chemical potentials that the crystals InP, InAs and GaAs set. It wasn't tried in place of In or Ga or as an interstitial, where it may lie lower.", "dopant_density_in_1e14_per_cm2": 1.43, "segregation_energy_eV": {"from the interior of InP": {"r2SCAN": -0.04, "HSE06": -0.04}, "from the interior of In₀.₅Ga₀.₅As": {"r2SCAN": -0.06, "HSE06": -0.06}}, "band_offset_shift_eV": {"r2SCAN": null, "HSE06": null}, "lowest_site_at_the_interface": {"relaxed_in": "r2SCAN", "place": "the second atomic layer of InP", "sort": "in place of P", "height_over_the_boundary_A": -2.3, "neighbours": "4 In at 2.61 to 2.65 Å", "replaces_atom": 69}, "partition_energy_eV": {"inside In₀.₅Ga₀.₅As less inside InP": {"r2SCAN": 0.01, "HSE06": 0.01}}, "band_offsets_eV": {"r2SCAN": {"clean": {"valence": 0.36, "conduction": -0.4}}, "HSE06": {"clean": {"valence": 0.4, "conduction": -0.36}}}, "at_a_lower_density_in_r2SCAN": {"dopant_density_in_1e14_per_cm2": 0.72, "segregation_energy_eV": {"from the interior of InP": -0.04, "from the interior of In₀.₅Ga₀.₅As": -0.06}, "band_offset_shift_eV": null, "neighbours_at_the_interface": "4 In at 2.63 to 2.66 Å"}, "sites": [{"relaxed_in": "r2SCAN", "place": "the interior of InP", "sort": "in place of P", "height_over_the_boundary_A": -14.1, "neighbours": "4 In at 2.63 Å", "replaces_atom": 37, "counts_as_the_interface": false, "energy_eV": {"r2SCAN": 0.04, "HSE06": 0.04}}, {"relaxed_in": "r2SCAN", "place": "the sixth atomic layer of InP", "sort": "in place of P", "height_over_the_boundary_A": -8.2, "neighbours": "4 In at 2.63 Å", "replaces_atom": 53, "counts_as_the_interface": false, "energy_eV": {"r2SCAN": 0.04}}, {"relaxed_in": "r2SCAN", "place": "the fourth atomic layer of InP", "sort": "in place of P", "height_over_the_boundary_A": -5.2, "neighbours": "4 In at 2.63 to 2.64 Å", "replaces_atom": 61, "counts_as_the_interface": true, "energy_eV": {"r2SCAN": 0.02, "HSE06": 0.03}, "band_offset_shift_eV": {"r2SCAN": null, "HSE06": null}}, {"relaxed_in": "r2SCAN", "place": "the second atomic layer of InP", "sort": "in place of P", "height_over_the_boundary_A": -2.3, "neighbours": "4 In at 2.61 to 2.65 Å", "replaces_atom": 69, "counts_as_the_interface": true, "energy_eV": {"r2SCAN": 0.0, "HSE06": 0.0}, "band_offset_shift_eV": {"r2SCAN": null, "HSE06": null}}, {"relaxed_in": "r2SCAN", "place": "the first atomic layer of In₀.₅Ga₀.₅As", "sort": "in place of As", "height_over_the_boundary_A": 0.8, "neighbours": "1 Ga at 2.50 Å and 3 In at 2.62 to 2.64 Å", "replaces_atom": 77, "counts_as_the_interface": true, "energy_eV": {"r2SCAN": 0.05}, "band_offset_shift_eV": {"r2SCAN": null}}, {"relaxed_in": "r2SCAN", "place": "the interior of In₀.₅Ga₀.₅As", "sort": "in place of As", "height_over_the_boundary_A": 15.4, "neighbours": "2 Ga at 2.50 to 2.51 Å and 2 In at 2.63 Å", "replaces_atom": 117, "counts_as_the_interface": false, "energy_eV": {"r2SCAN": 0.06, "HSE06": 0.06}}], "change_in_an_electrons_potential_energy": {"about": "In r²SCAN, with the dopant on that lowest site: the median over the other atoms in slices of 4 Å, against the deep atoms of InP.", "height_over_the_boundary_A": [-26, -22, -19, -14, -10, -6, -2, 2, 6, 10, 14, 18, 22, 26, 29], "eV": [0.18, 0.13, 0.08, -0.01, -0.13, -0.27, -0.35, -0.15, 0.0, 0.1, 0.17, 0.21, 0.22, 0.22, 0.21]}, "why_null": ["For r²SCAN's shift, HSE06's shift, the lower density's shift and a shift in sites: the doped cell has a partly filled band or bent bands, so that the shift depends on where it's read."], "structures": {"about": "Cartesian positions in Å, both relaxed in r²SCAN. The doped one has the lowest site at the interface, and began from PET-MAD's relaxed structure. Atoms count from 1.", "cell": [[8.3534, 0.0, 0.0], [0.0, 8.3534, 0.0], [0.0, 0.0, 59.037]], "boundary_z": 28.12, "clean": ["In 0.000 0.000 0.768", "In 4.177 4.177 0.768", "In 4.176 0.000 0.716", "In 0.000 4.177 0.716", "P 2.101 0.021 2.221", "P 6.277 4.197 2.221", "P 6.252 -0.022 2.221", "P 2.076 4.154 2.221", "In 2.088 2.088 3.721", "In 6.265 6.264 3.720", "In 2.088 6.264 3.679", "In 6.265 2.088 3.679", "P 4.186 2.090 5.176", "P 0.010 6.267 5.176", "P 4.166 6.262 5.176", "P -0.011 2.085 5.176", "In 0.000 -0.001 6.656", "In 4.176 4.176 6.656", "In 4.176 -0.001 6.651", "In 0.000 4.176 6.650", "P 2.089 0.001 8.130", "P 6.266 4.178 8.130", "P 6.264 -0.003 8.130", "P 2.087 4.174 8.130", "In 2.088 2.087 9.609", "In 6.265 6.264 9.609", "In 2.088 6.264 9.604", "In 6.264 2.088 9.604", "P 4.177 2.088 11.083", "P 0.001 6.264 11.083", "P 4.175 6.264 11.083", "P -0.002 2.087 11.083", "In -0.001 -0.001 12.560", "In 4.176 4.176 12.560", "In 4.176 -0.001 12.560", "In 0.000 4.176 12.560", "P 2.088 -0.001 14.037", "P 6.264 4.176 14.037", "P 6.265 -0.001 14.037", "P 2.088 4.176 14.037", "In 2.088 2.088 15.514", "In 6.264 6.264 15.514", "In 2.088 6.264 15.514", "In 6.264 2.088 15.514", "P 4.176 2.087 16.990", "P -0.001 6.263 16.990", "P 4.176 6.265 16.990", "P 0.000 2.089 16.990", "In -0.001 -0.001 18.465", "In 4.176 4.176 18.465", "In 4.176 -0.001 18.469", "In -0.001 4.176 18.469", "P 2.085 -0.002 19.944", "P 6.262 4.175 19.944", "P 6.267 0.001 19.944", "P 2.090 4.178 19.944", "In 2.087 2.088 21.418", "In 6.264 6.265 21.418", "In 2.088 6.265 21.423", "In 6.264 2.088 21.423", "P 4.173 2.078 22.897", "P -0.004 6.255 22.897", "P 4.178 6.275 22.898", "P 0.002 2.098 22.898", "In -0.001 0.000 24.353", "In 4.175 4.177 24.353", "In 4.176 0.000 24.395", "In -0.001 4.177 24.395", "P 2.066 -0.012 25.853", "P 6.242 4.165 25.853", "P 6.285 0.013 25.853", "P 2.109 4.189 25.853", "In 2.088 2.089 27.306", "In 6.264 6.266 27.306", "In 2.088 6.266 27.358", "In 6.265 2.089 27.358", "As 4.150 1.977 28.914", "As -0.026 6.154 28.914", "As 4.202 6.379 28.914", "As 0.026 2.202 28.914", "In -0.002 0.001 30.340", "In 4.175 4.178 30.341", "Ga 4.175 0.001 30.397", "Ga -0.001 4.178 30.397", "As 2.157 -0.106 31.833", "As 6.334 4.071 31.833", "As 6.193 0.108 31.834", "As 2.017 4.284 31.834", "In 2.087 2.089 33.274", "In 6.263 6.266 33.274", "Ga 2.087 6.266 33.320", "Ga 6.264 2.090 33.320", "As 4.248 2.003 34.763", "As 0.071 6.180 34.763", "As 4.103 6.353 34.763", "As -0.073 2.176 34.763", "In -0.001 0.001 36.225", "In 4.175 4.178 36.225", "Ga 4.176 0.001 36.231", "Ga -0.001 4.178 36.231", "As 2.169 -0.085 37.693", "As 6.346 4.092 37.693", "As 6.182 0.087 37.693", "As 2.005 4.264 37.694", "In 2.087 2.089 39.156", "In 6.264 6.266 39.156", "Ga 2.087 6.266 39.161", "Ga 6.264 2.089 39.162", "As 4.258 2.006 40.624", "As 0.081 6.183 40.624", "As 4.094 6.350 40.624", "As -0.083 2.173 40.624", "In -0.001 0.001 42.090", "In 4.176 4.178 42.090", "Ga 4.175 0.001 42.090", "Ga -0.001 4.178 42.090", "As 2.171 -0.082 43.555", "As 6.347 4.094 43.555", "As 6.181 0.084 43.555", "As 2.004 4.261 43.555", "In 2.088 2.089 45.021", "In 6.264 6.266 45.021", "Ga 2.088 6.266 45.021", "Ga 6.265 2.089 45.021", "As 4.260 2.006 46.486", "As 0.083 6.183 46.486", "As 4.093 6.348 46.487", "As -0.084 2.171 46.487", "In -0.001 0.000 47.954", "In 4.176 4.177 47.954", "Ga 4.176 0.000 47.950", "Ga -0.001 4.177 47.950", "As 2.174 -0.081 49.417", "As 6.350 4.095 49.417", "As 6.178 0.083 49.417", "As 2.002 4.259 49.417", "In 2.088 2.089 50.886", "In 6.265 6.266 50.885", "Ga 2.088 6.265 50.879", "Ga 6.265 2.089 50.880", "As 4.263 2.015 52.348", "As 0.086 6.192 52.348", "As 4.090 6.338 52.348", "As -0.087 2.161 52.348", "In 0.000 0.000 53.837", "In 4.177 4.176 53.837", "Ga 4.176 0.000 53.791", "Ga 0.000 4.176 53.791", "As 2.195 -0.071 55.278", "As 6.372 4.106 55.278", "As 6.158 0.070 55.277", "As 1.981 4.247 55.277", "In 2.088 2.088 56.770", "In 6.265 6.265 56.770", "Ga 2.088 6.264 56.714", "Ga 6.265 2.088 56.714", "As 4.289 2.114 58.197", "As 0.112 6.291 58.197", "As 4.064 6.239 58.197", "As -0.112 2.062 58.197"], "doped": ["In 0.036 -0.039 0.841", "In 4.213 4.137 0.841", "In 4.213 -0.039 0.787", "In 0.036 4.137 0.788", "P 2.138 -0.017 2.292", "P 6.314 4.160 2.293", "P 6.289 -0.060 2.292", "P 2.112 4.117 2.293", "In 2.126 2.050 3.789", "In 6.302 6.227 3.789", "In 2.126 6.227 3.746", "In 6.302 2.050 3.747", "P 4.224 2.053 5.244", "P 0.048 6.231 5.244", "P 4.204 6.225 5.244", "P 0.027 2.048 5.244", "In 0.038 -0.037 6.720", "In 4.215 4.139 6.719", "In 4.215 -0.038 6.715", "In 0.039 4.140 6.713", "P 2.128 -0.035 8.194", "P 6.305 4.143 8.191", "P 6.302 -0.039 8.193", "P 2.125 4.138 8.193", "In 2.127 2.052 9.668", "In 6.305 6.228 9.667", "In 2.127 6.228 9.664", "In 6.305 2.053 9.662", "P 4.218 2.054 11.141", "P 0.040 6.229 11.142", "P 4.216 6.228 11.141", "P 0.038 2.053 11.142", "In 0.039 -0.035 12.613", "In 4.217 4.141 12.615", "In 4.219 -0.035 12.611", "In 0.041 4.141 12.616", "P 2.130 -0.033 14.084", "P 6.305 4.142 14.093", "P 6.306 -0.034 14.090", "P 2.130 4.142 14.092", "In 2.132 2.050 15.560", "In 6.306 6.232 15.564", "In 2.132 6.235 15.558", "In 6.307 2.053 15.565", "P 4.217 2.052 17.041", "P 0.045 6.234 17.036", "P 4.217 6.235 17.040", "P 0.045 2.053 17.038", "In 0.041 -0.034 18.511", "In 4.220 4.144 18.508", "In 4.223 -0.034 18.517", "In 0.047 4.145 18.505", "P 2.129 -0.035 19.992", "P 6.312 4.146 19.976", "P 6.313 -0.033 19.999", "P 2.133 4.146 19.991", "In 2.133 2.055 21.458", "In 6.312 6.225 21.459", "In 2.134 6.233 21.465", "In 6.313 2.065 21.457", "P 4.220 2.058 22.939", "P 0.047 6.217 22.954", "P 4.223 6.233 22.947", "P 0.050 2.074 22.949", "In -0.011 -0.029 24.376", "In 4.227 4.142 24.412", "In 4.277 -0.027 24.405", "In 0.032 4.143 24.458", "S 2.111 -0.044 25.901", "P 6.284 4.127 25.917", "P 6.331 -0.024 25.934", "P 2.150 4.153 25.901", "In 2.120 2.105 27.414", "In 6.302 6.218 27.380", "In 2.116 6.177 27.472", "In 6.303 2.060 27.433", "As 4.192 1.929 28.989", "As -0.004 6.111 29.001", "As 4.244 6.343 28.991", "As 0.052 2.161 28.997", "In 0.032 -0.041 30.432", "In 4.209 4.137 30.429", "Ga 4.208 -0.042 30.494", "Ga 0.018 4.136 30.502", "As 2.189 -0.147 31.921", "As 6.353 4.019 31.935", "As 6.227 0.068 31.923", "As 2.050 4.246 31.914", "In 2.118 2.053 33.365", "In 6.290 6.221 33.365", "Ga 2.120 6.222 33.413", "Ga 6.286 2.045 33.426", "As 4.271 1.955 34.861", "As 0.101 6.138 34.849", "As 4.133 6.315 34.855", "As -0.042 2.133 34.854", "In 0.031 -0.043 36.317", "In 4.206 4.137 36.314", "Ga 4.198 -0.042 36.332", "Ga 0.032 4.136 36.322", "As 2.194 -0.130 37.792", "As 6.377 4.051 37.780", "As 6.213 0.046 37.781", "As 2.037 4.224 37.784", "In 2.117 2.049 39.246", "In 6.295 6.225 39.244", "Ga 2.117 6.223 39.256", "Ga 6.295 2.048 39.250", "As 4.289 1.965 40.711", "As 0.110 6.139 40.715", "As 4.126 6.308 40.712", "As -0.053 2.133 40.713", "In 0.031 -0.040 42.176", "In 4.208 4.136 42.177", "Ga 4.208 -0.040 42.177", "Ga 0.029 4.136 42.179", "As 2.203 -0.124 43.640", "As 6.378 4.052 43.643", "As 6.213 0.043 43.642", "As 2.036 4.220 43.641", "In 2.120 2.048 45.105", "In 6.297 6.225 45.106", "Ga 2.120 6.225 45.105", "Ga 6.296 2.048 45.107", "As 4.291 1.966 46.571", "As 0.115 6.142 46.570", "As 4.125 6.307 46.570", "As -0.051 2.130 46.570", "In 0.033 -0.040 48.037", "In 4.209 4.137 48.037", "Ga 4.209 -0.040 48.032", "Ga 0.033 4.136 48.032", "As 2.207 -0.122 49.499", "As 6.384 4.054 49.499", "As 6.212 0.041 49.499", "As 2.035 4.218 49.499", "In 2.122 2.048 50.966", "In 6.299 6.225 50.965", "Ga 2.122 6.225 50.960", "Ga 6.299 2.048 50.960", "As 4.297 1.976 52.428", "As 0.120 6.152 52.428", "As 4.124 6.297 52.428", "As -0.052 2.121 52.428", "In 0.035 -0.040 53.915", "In 4.211 4.137 53.915", "Ga 4.211 -0.040 53.868", "Ga 0.034 4.137 53.868", "As 2.230 -0.110 55.355", "As 6.407 4.067 55.355", "As 6.193 0.030 55.355", "As 2.016 4.207 55.355", "In 2.124 2.049 56.846", "In 6.300 6.225 56.846", "Ga 2.123 6.225 56.789", "Ga 6.301 2.049 56.789", "As 4.325 2.075 58.272", "As 0.148 6.252 58.272", "As 4.100 6.199 58.272", "As -0.077 2.023 58.272"]}, "run_times": ["r²SCAN relaxation in our DFT code, 19 runs (160 atoms): 236 to 767 s each on 16 vCPUs (AMD EPYC).", "search of the dopant's sites with the learned potential PET-MAD (160 atoms): 121 s on 16 vCPUs (Intel Xeon).", "r²SCAN single point in our DFT code, 12 runs (2 to 160 atoms): 6 to 153 s each on 16 vCPUs (AMD EPYC).", "r²SCAN single point in our DFT code, 13 runs (160 atoms): 198 to 523 s each on 32 vCPUs (AMD EPYC).", "HSE06 single point in our DFT code, 10 runs (160 atoms): 167 to 229 s each on 32 vCPUs (AMD EPYC).", "HSE06 single point in our DFT code, 2 runs (2 atoms): 7 to 9 s each on 16 vCPUs (AMD EPYC).", "r²SCAN relaxation in our DFT code, 4 runs (320 atoms): 201 to 529 s each on 32 vCPUs (AMD EPYC).", "r²SCAN single point in our DFT code, 4 runs (320 atoms): 320 to 1,621 s each on 60 vCPUs (AMD EPYC, Intel Xeon).", "r²SCAN band edges of a bulk crystal in our DFT code, 4 runs (2 to 8 atoms): 5 to 19 s each on 16 vCPUs (AMD EPYC).", "HSE06 band edges of a bulk crystal in our DFT code, 2 runs (2 to 8 atoms): 9 to 37 s each on 16 vCPUs (AMD EPYC)."]}